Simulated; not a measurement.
{"formula": "Ca3Mg2Cu7", "space_group": "R-3m", "property": "Bader charges", "method": {"name": "r²SCAN, with Bader's analysis of the density", "program": "our DFT code", "known_error": "In our tests on over 100 crystals, our DFT code's and VASP's mean charges of an element differed by 0.01 e in the median, and by about 0.3 e at most, in perchlorates, where our DFT code's match a calculation with all the electrons."}, "notes": ["Sites are numbered by element in the order of the structure's list, and are given only where an element's atoms differ by 0.05 e or more.", "A Bader charge is not an oxidation state: in a salt it's usually smaller, and in an alloy it also counts how the atoms share the space.", "Our own script averages the atoms' charges, and gives any maximum of the density on a bond between two like atoms of a non-metal or metalloid to those atoms.", "Electrons between the atoms, as in an electride, count as an atom's unless the density has a maximum there."], "structure": {"cell": {"a": 5.372, "c": 25.284}, "sites": [["Ca", "3a", 0, 0, 0], ["Ca", "6c", 0, 0, 0.1403], ["Mg", "6c", 0, 0, 0.3315], ["Cu", "3b", 0, 0, 0.5], ["Cu", "18h", 0.1635, 0.8365, 0.4193]], "relaxed_in": "r²SCAN", "starting_structure": "a calculated one from the Alexandria database"}, "values": {"mean_charges_e": {"Ca": 1.31, "Mg": 1.39, "Cu": -0.96}, "charges_of_unlike_sites_e": {"Cu1": -0.56, "Cu2": -1.03}, "mean_basin_volumes_Å3": {"Ca": 14.3, "Mg": 7.2, "Cu": 21.9}}, "ground_state": {"method": "r²SCAN", "program": "our DFT code", "energy_above_hull_meV_per_atom": 57, "magnetic_order": "none"}, "run_times": {"this_property": ["Our DFT code, r²SCAN single point with Bader charges (12 atoms, 500 k-points): 38 s on 4 vCPUs (Intel Xeon)."]}}